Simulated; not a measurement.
{"series": "Core levels of the products of the adsorption of SiMe3Cl on the bare (110) faces of rutile oxides", "what_changes": "the metal", "about": "These values are gathered from the members' own records, and the series may have further members that aren't given here. A pair of members is compared in the methods that have both. The methods disagree on it if two put it in opposite orders, each by more than any stated margin, and it's otherwise too close to tell if one is within that margin. Signs are counted likewise. A percentage is null where the mean size is within the margin. Agreement between methods doesn't show that they're right.", "quantities": [{"quantity": "Si 2p3/2 binding energy from the clean face's vacuum level, in eV", "methods_and_checks": ["Plane-wave PAW DFT in VASP 6.6.1, as the difference of total energies with and without a core hole, corrected on a surface for the hole's periodic images. Each functional takes the same structure, which r²SCAN+rVV10 in our DFT code relaxed, mostly from a learned potential's proposal. Each element's binding energies are tied to one measured line, so the functionals' agreement on their size shows little, and it's their changes between members that test them. The runs have a frozen core, and on our test molecules r²SCAN's 2p shifts of Al, Si, P and S were on average 6 to 7% larger than all-electron PySCF's, by up to 0.6 eV, and some metals' were off by as large a share or more. A small shift whose initial- and final-state parts nearly cancel can be off by a larger one. A member with unlike atoms of an element gives the sort that its note names. Unless the quantity names an element, that atom can be of another element from one member to the next, as the one that binds comes first. Outside metals each face has its own zero, its vacuum level, so a change of binding energy between faces includes that of their potentials, and spectra wouldn't show it as it stands. Members can differ in their site and coverage, and their own records have the known errors."], "members": [{"member": "bare rutile TiO₂(110)", "note": "2p3/2 of Si in C3H9Si, bonded to 3 C, and to O of the surface; its sort is unchecked against measurements", "r²SCAN": 106.1, "HSE06": 106.17, "PBEsol": 106.04}, {"member": "bare rutile SnO₂(110)", "note": "2p3/2 of Si in C3H9Si, bonded to 3 C, and to O of the surface; its sort is unchecked against measurements", "r²SCAN": 106.65, "HSE06": 106.73, "PBEsol": 106.5}], "agreement": {"margin": 0.1, "all methods": {"on_each_member's_sign": {"agree": 2, "disagree": 0}, "on_each_pair's_order": {"agree": 1, "disagree": 0}}, "HSE06 against r²SCAN": {"on_each_member's_sign": {"agree": 2, "disagree": 0}, "on_each_pair's_order": {"agree": 1, "disagree": 0}, "mean_difference": 0.075, "mean_absolute_difference_as_percent_of_the_mean_size": 0.1, "mean_absolute_difference_in_changes_between_members_as_percent_of_their_mean_size": 1.8}, "PBEsol against r²SCAN": {"on_each_member's_sign": {"agree": 2, "disagree": 0}, "on_each_pair's_order": {"agree": 1, "disagree": 0}, "mean_difference": -0.105, "mean_absolute_difference_as_percent_of_the_mean_size": 0.1, "mean_absolute_difference_in_changes_between_members_as_percent_of_their_mean_size": 16.4}}}, {"quantity": "shift from free SiMe3Cl's Si bonded to 3 C and Cl, in eV", "methods_and_checks": ["Plane-wave PAW DFT in VASP 6.6.1, as the difference of total energies with and without a core hole, corrected on a surface for the hole's periodic images. Each functional takes the same structure, which r²SCAN+rVV10 in our DFT code relaxed, mostly from a learned potential's proposal. Each element's binding energies are tied to one measured line, so the functionals' agreement on their size shows little, and it's their changes between members that test them. The runs have a frozen core, and on our test molecules r²SCAN's 2p shifts of Al, Si, P and S were on average 6 to 7% larger than all-electron PySCF's, by up to 0.6 eV, and some metals' were off by as large a share or more. A small shift whose initial- and final-state parts nearly cancel can be off by a larger one. A member with unlike atoms of an element gives the sort that its note names. Unless the quantity names an element, that atom can be of another element from one member to the next, as the one that binds comes first. Outside metals each face has its own zero, its vacuum level, so a change of binding energy between faces includes that of their potentials, and spectra wouldn't show it as it stands. Members can differ in their site and coverage, and their own records have the known errors."], "members": [{"member": "bare rutile TiO₂(110)", "note": "2p3/2 of Si in C3H9Si, bonded to 3 C, and to O of the surface; counted from free SiMe3Cl's Si bonded to 3 C and Cl; its sort is unchecked against measurements", "r²SCAN": -0.81, "HSE06": -0.78, "PBEsol": -0.85}, {"member": "bare rutile SnO₂(110)", "note": "2p3/2 of Si in C3H9Si, bonded to 3 C, and to O of the surface; counted from free SiMe3Cl's Si bonded to 3 C and Cl; its sort is unchecked against measurements", "r²SCAN": -0.26, "PBEsol": -0.39}]}, {"quantity": "Cl 2p3/2 binding energy from the clean face's vacuum level, in eV", "methods_and_checks": ["Plane-wave PAW DFT in VASP 6.6.1, as the difference of total energies with and without a core hole, corrected on a surface for the hole's periodic images. Each functional takes the same structure, which r²SCAN+rVV10 in our DFT code relaxed, mostly from a learned potential's proposal. Each element's binding energies are tied to one measured line, so the functionals' agreement on their size shows little, and it's their changes between members that test them. The runs have a frozen core, and on our test molecules r²SCAN's 2p shifts of Al, Si, P and S were on average 6 to 7% larger than all-electron PySCF's, by up to 0.6 eV, and some metals' were off by as large a share or more. A small shift whose initial- and final-state parts nearly cancel can be off by a larger one. A member with unlike atoms of an element gives the sort that its note names. Unless the quantity names an element, that atom can be of another element from one member to the next, as the one that binds comes first. Outside metals each face has its own zero, its vacuum level, so a change of binding energy between faces includes that of their potentials, and spectra wouldn't show it as it stands. Members can differ in their site and coverage, and their own records have the known errors."], "members": [{"member": "bare rutile TiO₂(110)", "note": "2p3/2 of Cl, bonded to Ti of the surface; its sort is unchecked against measurements", "r²SCAN": 203.9, "HSE06": 203.98, "PBEsol": 203.9}, {"member": "bare rutile SnO₂(110)", "note": "2p3/2 of Cl, bonded to Sn of the surface; its sort is unchecked against measurements", "r²SCAN": 204.27, "HSE06": 204.34, "PBEsol": 204.17}], "agreement": {"margin": 0.1, "all methods": {"on_each_member's_sign": {"agree": 2, "disagree": 0}, "on_each_pair's_order": {"agree": 1, "disagree": 0}}, "HSE06 against r²SCAN": {"on_each_member's_sign": {"agree": 2, "disagree": 0}, "on_each_pair's_order": {"agree": 1, "disagree": 0}, "mean_difference": 0.075, "mean_absolute_difference_as_percent_of_the_mean_size": 0.0, "mean_absolute_difference_in_changes_between_members_as_percent_of_their_mean_size": 2.7}, "PBEsol against r²SCAN": {"on_each_member's_sign": {"agree": 2, "disagree": 0}, "on_each_pair's_order": {"agree": 1, "disagree": 0}, "mean_difference": -0.05, "mean_absolute_difference_as_percent_of_the_mean_size": 0.0, "mean_absolute_difference_in_changes_between_members_as_percent_of_their_mean_size": 27.0}}}, {"quantity": "shift from free SiMe3Cl's Cl bonded to Si, in eV", "methods_and_checks": ["Plane-wave PAW DFT in VASP 6.6.1, as the difference of total energies with and without a core hole, corrected on a surface for the hole's periodic images. Each functional takes the same structure, which r²SCAN+rVV10 in our DFT code relaxed, mostly from a learned potential's proposal. Each element's binding energies are tied to one measured line, so the functionals' agreement on their size shows little, and it's their changes between members that test them. The runs have a frozen core, and on our test molecules r²SCAN's 2p shifts of Al, Si, P and S were on average 6 to 7% larger than all-electron PySCF's, by up to 0.6 eV, and some metals' were off by as large a share or more. A small shift whose initial- and final-state parts nearly cancel can be off by a larger one. A member with unlike atoms of an element gives the sort that its note names. Unless the quantity names an element, that atom can be of another element from one member to the next, as the one that binds comes first. Outside metals each face has its own zero, its vacuum level, so a change of binding energy between faces includes that of their potentials, and spectra wouldn't show it as it stands. Members can differ in their site and coverage, and their own records have the known errors."], "members": [{"member": "bare rutile TiO₂(110)", "note": "2p3/2 of Cl, bonded to Ti of the surface; counted from free SiMe3Cl's Cl bonded to Si; its sort is unchecked against measurements", "r²SCAN": -1.42, "HSE06": -1.32, "PBEsol": -1.42}, {"member": "bare rutile SnO₂(110)", "note": "2p3/2 of Cl, bonded to Sn of the surface; counted from free SiMe3Cl's Cl bonded to Si; its sort is unchecked against measurements", "r²SCAN": -1.05, "HSE06": -0.96, "PBEsol": -1.15}], "agreement": {"margin": 0.1, "all methods": {"on_each_member's_sign": {"agree": 2, "disagree": 0}, "on_each_pair's_order": {"agree": 1, "disagree": 0}}, "HSE06 against r²SCAN": {"on_each_member's_sign": {"agree": 2, "disagree": 0}, "on_each_pair's_order": {"agree": 1, "disagree": 0}, "mean_difference": 0.095, "mean_absolute_difference_as_percent_of_the_mean_size": 7.7, "mean_absolute_difference_in_changes_between_members_as_percent_of_their_mean_size": 2.7}, "PBEsol against r²SCAN": {"on_each_member's_sign": {"agree": 2, "disagree": 0}, "on_each_pair's_order": {"agree": 1, "disagree": 0}, "mean_difference": -0.05, "mean_absolute_difference_as_percent_of_the_mean_size": 4.0, "mean_absolute_difference_in_changes_between_members_as_percent_of_their_mean_size": 27.0}}}, {"quantity": "C 1s binding energy from the clean face's vacuum level, in eV", "methods_and_checks": ["Plane-wave PAW DFT in VASP 6.6.1, as the difference of total energies with and without a core hole, corrected on a surface for the hole's periodic images. Each functional takes the same structure, which r²SCAN+rVV10 in our DFT code relaxed, mostly from a learned potential's proposal. Each element's binding energies are tied to one measured line, so the functionals' agreement on their size shows little, and it's their changes between members that test them. The runs have a frozen core, and on our test molecules r²SCAN's 2p shifts of Al, Si, P and S were on average 6 to 7% larger than all-electron PySCF's, by up to 0.6 eV, and some metals' were off by as large a share or more. A small shift whose initial- and final-state parts nearly cancel can be off by a larger one. A member with unlike atoms of an element gives the sort that its note names. Unless the quantity names an element, that atom can be of another element from one member to the next, as the one that binds comes first. Outside metals each face has its own zero, its vacuum level, so a change of binding energy between faces includes that of their potentials, and spectra wouldn't show it as it stands. Members can differ in their site and coverage, and their own records have the known errors."], "members": [{"member": "bare rutile TiO₂(110)", "note": "1s of C in C3H9Si, bonded to 3 H and Si; the mean of 2 at 289.12 and 1 at 289.53 in r²SCAN; its sort is unchecked against measurements", "r²SCAN": 289.26, "HSE06": 289.32, "PBEsol": 289.28}, {"member": "bare rutile SnO₂(110)", "note": "1s of C in C3H9Si, bonded to 3 H and Si; the mean of 2 at 289.47 and 1 at 290.12 in r²SCAN; its sort is unchecked against measurements", "r²SCAN": 289.69, "HSE06": 289.78, "PBEsol": 289.62}], "agreement": {"margin": 0.1, "all methods": {"on_each_member's_sign": {"agree": 2, "disagree": 0}, "on_each_pair's_order": {"agree": 1, "disagree": 0}}, "HSE06 against r²SCAN": {"on_each_member's_sign": {"agree": 2, "disagree": 0}, "on_each_pair's_order": {"agree": 1, "disagree": 0}, "mean_difference": 0.075, "mean_absolute_difference_as_percent_of_the_mean_size": 0.0, "mean_absolute_difference_in_changes_between_members_as_percent_of_their_mean_size": 7.0}, "PBEsol against r²SCAN": {"on_each_member's_sign": {"agree": 2, "disagree": 0}, "on_each_pair's_order": {"agree": 1, "disagree": 0}, "mean_difference": -0.025, "mean_absolute_difference_as_percent_of_the_mean_size": 0.0, "mean_absolute_difference_in_changes_between_members_as_percent_of_their_mean_size": 20.9}}}, {"quantity": "shift from free SiMe3Cl's C bonded to 3 H and Si, in eV", "methods_and_checks": ["Plane-wave PAW DFT in VASP 6.6.1, as the difference of total energies with and without a core hole, corrected on a surface for the hole's periodic images. Each functional takes the same structure, which r²SCAN+rVV10 in our DFT code relaxed, mostly from a learned potential's proposal. Each element's binding energies are tied to one measured line, so the functionals' agreement on their size shows little, and it's their changes between members that test them. The runs have a frozen core, and on our test molecules r²SCAN's 2p shifts of Al, Si, P and S were on average 6 to 7% larger than all-electron PySCF's, by up to 0.6 eV, and some metals' were off by as large a share or more. A small shift whose initial- and final-state parts nearly cancel can be off by a larger one. A member with unlike atoms of an element gives the sort that its note names. Unless the quantity names an element, that atom can be of another element from one member to the next, as the one that binds comes first. Outside metals each face has its own zero, its vacuum level, so a change of binding energy between faces includes that of their potentials, and spectra wouldn't show it as it stands. Members can differ in their site and coverage, and their own records have the known errors."], "members": [{"member": "bare rutile TiO₂(110)", "note": "1s of C in C3H9Si, bonded to 3 H and Si; the mean of 2 at -1.02 and 1 at -0.61 in r²SCAN; counted from free SiMe3Cl's C bonded to 3 H and Si; its sort is unchecked against measurements", "r²SCAN": -0.89, "HSE06": -0.85, "PBEsol": -0.91}, {"member": "bare rutile SnO₂(110)", "note": "1s of C in C3H9Si, bonded to 3 H and Si; the mean of 2 at -0.67 and 1 at -0.03 in r²SCAN; counted from free SiMe3Cl's C bonded to 3 H and Si; its sort is unchecked against measurements", "r²SCAN": -0.46, "HSE06": -0.39, "PBEsol": -0.58}], "agreement": {"margin": 0.1, "all methods": {"on_each_member's_sign": {"agree": 2, "disagree": 0}, "on_each_pair's_order": {"agree": 1, "disagree": 0}}, "HSE06 against r²SCAN": {"on_each_member's_sign": {"agree": 2, "disagree": 0}, "on_each_pair's_order": {"agree": 1, "disagree": 0}, "mean_difference": 0.055, "mean_absolute_difference_as_percent_of_the_mean_size": 8.1, "mean_absolute_difference_in_changes_between_members_as_percent_of_their_mean_size": 7.0}, "PBEsol against r²SCAN": {"on_each_member's_sign": {"agree": 2, "disagree": 0}, "on_each_pair's_order": {"agree": 1, "disagree": 0}, "mean_difference": -0.07, "mean_absolute_difference_as_percent_of_the_mean_size": 10.4, "mean_absolute_difference_in_changes_between_members_as_percent_of_their_mean_size": 23.3}}}, {"quantity": "shift from the substrate's own line, of a surface atom that the species has changed, in eV", "methods_and_checks": ["Plane-wave PAW DFT in VASP 6.6.1, as the difference of total energies with and without a core hole, corrected on a surface for the hole's periodic images. Each functional takes the same structure, which r²SCAN+rVV10 in our DFT code relaxed, mostly from a learned potential's proposal. Each element's binding energies are tied to one measured line, so the functionals' agreement on their size shows little, and it's their changes between members that test them. The runs have a frozen core, and on our test molecules r²SCAN's 2p shifts of Al, Si, P and S were on average 6 to 7% larger than all-electron PySCF's, by up to 0.6 eV, and some metals' were off by as large a share or more. A small shift whose initial- and final-state parts nearly cancel can be off by a larger one. A member with unlike atoms of an element gives the sort that its note names. Unless the quantity names an element, that atom can be of another element from one member to the next, as the one that binds comes first. Outside metals each face has its own zero, its vacuum level, so a change of binding energy between faces includes that of their potentials, and spectra wouldn't show it as it stands. Members can differ in their site and coverage, and their own records have the known errors."], "members": [{"member": "bare rutile TiO₂(110)", "note": "2p3/2 of surface Ti bonded to 5 O, and to Cl of the species; its own record has a doubt; its sort is unchecked against measurements. Its energy was slow to settle, probably as electrons drifted into a level that the hole pulls down, so every functional's value may include some or all of that transfer.", "HSE06": 0.17, "PBEsol": 0.19}, {"member": "bare rutile SnO₂(110)", "note": "3d5/2 of surface Sn bonded to 5 O, and to Cl of the species; its own record has a doubt; its sort is unchecked against measurements. Its energy was slow to settle, probably as electrons drifted into a level that the hole pulls down, so every functional's value may include some or all of that transfer.", "PBEsol": 0.21}]}]}